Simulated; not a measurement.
{"formula": "LaNi2Ge2", "space_group": "I4/mmm", "property": "surface energy and work function", "of": {"face": "(1 0 1)", "termination": "Ge, with Ni at 0.44 Å beneath it as cut"}, "method": {"name": "r²SCAN on a slab", "program": "dft", "known_error": "In our r²SCAN tests, work functions were 0.2 eV too low on average and up to 0.7 (37 faces of 16 crystals), and five elements' mean surface energies within 21% of measurement; compounds' are untested."}, "notes": ["The slab has no spin, so any moment that Ni would take up at the face is left out.", "The surface stress is rough: in our test on one face of a metal, it went from 0.8 to 1.9 N/m with the mesh and the thickness.", "The cut breaks 17.8 La–Ge (3.25 Å), 8.9 La–Ni (3.24 Å), 8.9 Ni–Ge (2.37 Å) and 4.4 Ge–Ge (2.70 Å) bonds per nm², for the two new faces together.", "The slab is bare and stoichiometric. A learned potential (PET-OMat) chose its cut and starting positions, from which r²SCAN relaxed it. A reconstruction may have been missed, and no other thickness was tried."], "structure": {"cell": {"a": 4.18, "c": 9.919}, "sites": [["La", "2a", 0, 0, 0], ["Ni", "4d", 0, 0.5, 0.25], ["Ge", "4e", 0, 0, 0.3637]], "relaxed_in": "r²SCAN", "starting_structure": "a calculated one from the Materials Project", "slab": {"atoms": 20, "thickness_A": 15.4, "surface_cell": {"a": 4.18, "b": 5.77, "gamma": 111.2}}}, "values": {"surface_energy_J_per_m2": 1.28, "work_function_eV": 4.54, "tensile_surface_stress_averaged_over_directions_N_per_m": 2.0, "outer_atoms_move_out_from_slab_middle_A": {"Ge": 0.01}}, "ground_state": {"method": "r²SCAN", "program": "dft", "energy_above_hull_meV_per_atom": 0, "magnetic_order": "none"}, "notes_on_the_results": {"notes": ["Another cut of this face gives 1.38 J/m²."]}, "run_times": {"this_property": ["The learned potential PET-OMat, first guess at the structure, which DFT may not use (5 atoms): 9 s on 4 vCPUs (Intel Xeon).", "The learned potential PET-OMat, screening and relaxations of candidate slabs, 3 runs (at most 112 atoms): from 46 s (1 face) to 3.3 min (12 faces) on 16 vCPUs, summing to 4.9 min.", "r²SCAN relaxation in a fixed cell, 5 runs (cell with vacuum): from 20 s (15 atoms, 81 k-points, 5 steps) to 1.8 min (40 atoms, 36 k-points, 8 steps) on 16 vCPUs (AMD EPYC), summing to 4.7 min.", "r²SCAN single point, 6 runs: from 29 s (10 atoms, 1,326 k-points) to 90 s (40 atoms, 78 k-points, cell with vacuum) on 16 vCPUs (AMD EPYC), summing to 5.4 min.", "r²SCAN single point, 4 runs: from 42 s (5 atoms, 2,366 k-points) to 72 s (5 atoms, 2,275 k-points) on 4 vCPUs (AMD EPYC), summing to 3.6 min.", "Together these used 4.2 vCPU-hours.", "These runs were for 5 cuts of its faces together."]}}